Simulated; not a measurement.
{"formula": "Ba4Nb14O23", "space_group": "Cmmm", "property": "lattice thermal conductivity", "of": {"temperature_K": 300}, "method": {"name": "harmonic phonons by finite displacements in r²SCAN", "program": "Our DFT code for the forces and phonopy 4.13 for the interpolation, with our own scripts for the force constants and sums", "known_error": "In our tests of r²SCAN, 11 of 136 crystals with a measured structure had an imaginary mode, and in 7 crystals whose lowest mode was at 20i to 73i cm⁻¹, VASP's lay within 9 cm⁻¹ of it."}, "notes": ["The electrons are smeared by 0.15 eV, which weakens any anomaly that comes from the Fermi surface.", "In a metal an imaginary mode can depend on the functional: in our test on a compound without moments, one of about 70i cm⁻¹ in r²SCAN was a real 75 in PBEsol.", "The k-points can move a metal's low modes far: in our tests a denser mesh raised one by half in one metal, and made a large imaginary one real in another."], "caution": "Some of these results are doubtful; see the notes after them.", "structure": {"cell": {"a": 12.471, "b": 20.834, "c": 4.154}, "sites": [["Ba", "8p", 0.1692, 0.3981, 0], ["Nb", "2a", 0, 0, 0], ["Nb", "2c", 0.5, 0, 0.5], ["Nb", "4h", 0.1632, 0, 0.5], ["Nb", "4i", 0, 0.2034, 0], ["Nb", "4j", 0, 0.099, 0.5], ["Nb", "4j", 0, 0.2975, 0.5], ["Nb", "8q", 0.1597, 0.201, 0.5], ["O", "2b", 0.5, 0, 0], ["O", "4g", 0.1706, 0, 0], ["O", "4h", 0.339, 0, 0.5], ["O", "4i", 0, 0.1002, 0], ["O", "4i", 0, 0.3039, 0], ["O", "4j", 0, 0.4045, 0.5], ["O", "8p", 0.1668, 0.1962, 0], ["O", "8q", 0.1665, 0.3013, 0.5], ["O", "8q", 0.1699, 0.0996, 0.5]], "relaxed_in": "r²SCAN", "starting_structure": "a measured one from the Crystallography Open Database"}, "values": {"conductivity_W_per_m_K": null}, "ground_state": {"method": "r²SCAN", "program": "our DFT code", "energy_above_hull_meV_per_atom": 0, "magnetic_order": "none"}, "notes_on_the_results": {"notes": ["No conductivity was calculated, since the Boltzmann equation needs every phonon to be real.", "The imaginary modes weren't calculated again with more k-points, although too few can make one where the bands are steep.", "There are imaginary modes at 3 of the 6 wavevectors that were calculated. The lowest calculated mode is 73i cm⁻¹ at Γ. It has 78% of its kinetic energy on Nb and 20% on O, and moves the atoms mostly along c. Nb moves furthest. So the crystal, as calculated, would distort at 0 K, unless zero-point motion prevents it. Heat can make such a structure stable, which harmonic phonons can't show."]}, "run_times": {"this_property": ["Our DFT code, r²SCAN single point, 180 runs: from 35 s (41 atoms, 120 k-points) to 7.3 min (82 atoms, 60 k-points) on 16 vCPUs (AMD EPYC), summing to 8.3 h.", "phonopy, phonon spectrum and thermal properties from given force constants (41 atoms): 2 s on 4 vCPUs (AMD EPYC).", "phonopy, phonon density of states from given force constants (41 atoms): 2 s on 4 vCPUs (AMD EPYC).", "Together these used 133 vCPU-hours."]}}